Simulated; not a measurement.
{"formula": "Y6ScZn2", "space_group": "C2/m", "property": "magnetic ordering temperature, exchange couplings and magnons", "method": {"name": "r²SCAN linear response, with a classical Monte Carlo", "program": "The DFT code and UppASD 6.0.2"}, "notes": ["The spins are turned slightly, with all the electrons free to relax, and the energy is mapped on E = −Σ J e·e over pairs of unit vectors, so a positive J favours parallel spins.", "The response is on a k-mesh of 432 points, with 102 empty bands and a smearing of 0.1 eV.", "The model leaves out anisotropy, which can hold a collinear order against a small gain.", "The Curie–Weiss temperature is much rougher than an ordering temperature, and can have the wrong sign where couplings compete.", "A coupling's neighbours are the number of such pairs that an atom of its first site has, on average.", "An element's sites are numbered as they come in the structure."], "caution": "Some of these results are doubtful; see the notes after them.", "values": {"curie_temperature_K": null, "mean_field_temperature_K": null, "curie_weiss_temperature_K": 84, "model_keeps_the_order": false, "magnon_bandwidth_meV": null, "mean_spins_with_what_they_induce_μB": {"Y1": 0.38}, "chief_couplings": [{"pair": "Y1–Y1", "distance_Å": 3.61, "neighbours": 2, "J_meV": 4.88}, {"pair": "Y1–Y1", "distance_Å": 4.93, "neighbours": 1, "J_meV": 2.35}, {"pair": "Y1–Y1", "distance_Å": 5.69, "neighbours": 2, "J_meV": -1.17}, {"pair": "Y1–Y1", "distance_Å": 6.11, "neighbours": 2, "J_meV": 1.99}, {"pair": "Y1–Y1", "distance_Å": 6.4, "neighbours": 4, "J_meV": 0.6}, {"pair": "Y1–Y1", "distance_Å": 8.43, "neighbours": 2, "J_meV": 2.59}, {"pair": "Y1–Y1", "distance_Å": 12.61, "neighbours": 1, "J_meV": 1.23}]}, "structure": {"cell": {"a": 12.284, "b": 3.611, "c": 11.996, "beta": 111.9}, "sites": [["Y", "4i", 0.0413, 0, 0.3141], ["Y", "4i", 0.3171, 0, 0.1206], ["Y", "4i", 0.3317, 0, 0.4077], ["Sc", "2a", 0, 0, 0], ["Zn", "4i", 0.3466, 0, 0.816]], "relaxed_in": "r²SCAN", "starting_structure": "a calculated one from the Alexandria database"}, "ground_state": {"method": "r²SCAN", "program": "dft", "energy_above_hull_meV_per_atom": 67, "magnetic_order": "ferromagnetic"}, "notes_on_the_results": {"notes": ["No d or f shell in it has a moment of over 0.25 μB, so the model takes the atoms with the largest moments for its spins. Such moments needn't act as rigid spins, so its temperatures may be far off.", "In this calculation it is a metal.", "All of one atom's couplings add up to: Y1 +21.8 meV. The model fades them out between 7 and 14 Å, and each sum is of the faded ones, though the chief couplings are given whole.", "Cooled in UppASD, the model ends in a spiral with a period of about 21 Å, 1.7 meV per spin below this order. That gain is 13.6% of the cooled state's energy. In that state the Y1–Y1 pairs at 5.69 Å that are parallel in this order have a mean cosine of −0.50, and the Y1–Y1 pairs at 6.40 Å that are parallel in this order have a mean cosine of −0.22.", "In a classical Monte Carlo (UppASD) the cooled state orders at 67 K, against 97 K in mean field. Since that state isn't the collinear order that was calculated, neither of its temperatures is given as a value. Couplings from small turns may not hold so far from the calculated order, so they suggest only that turning some spins would lower it. Moments this small change their size as they turn, which the model leaves out, so the temperatures may be wrong by a factor of two or more.", "The remaining notes are on the crystal's structure and ground state.", "DFT often gives a metal weak moments that the real one lacks, so this one's may not be real."]}, "run_times": {"this_property": ["r²SCAN single point (9 atoms, 80 k-points, spin-polarised, light settings): 24 s on 4 vCPUs (AMD EPYC).", "r²SCAN single point with exchange couplings (9 atoms, 432 k-points, spin-polarised): 36 min on 16 vCPUs (AMD EPYC).", "UppASD, classical Heisenberg Monte Carlo temperature scan with the model's ground state (2 spins and 88 couplings per cell, supercells of some thousands of spins): 72 s on 16 vCPUs (AMD EPYC).", "Together these used 9.8 vCPU-hours."]}}